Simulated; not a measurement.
{"formula": "Na6H5F", "space_group": "C2/m", "property": "refractive index and optical absorption", "method": {"name": "r²SCAN by independent particles, moved to HSE06's gap, without excitons, local fields, phonons or spin–orbit coupling", "program": "dft", "known_error": "In our tests on 54 crystals with direct gaps over 1.2 eV, it missed the refractive index measured below the gap by 3% on average, while Abbe numbers were about a quarter too high, and absorption near the edge was often only half the measured."}, "notes": ["The onsets rest on HSE06's gap, which is too narrow in such halides, and leave out excitons, which lower a real edge and so take back part of that error. In our tests on five, that gap lay from 1.5 eV under the measured edge of absorption to 0.3 above it.", "Coordinates of k are in the reciprocal axes of the conventional cell.", "The remaining notes are on the crystal's structure and ground state.", "The gap in r²SCAN is typically 20 to 30% too narrow, by our tests."], "structure": {"cell": {"a": 5.822, "b": 10.082, "c": 5.822, "beta": 109.52}, "sites": [["Na", "4i", 0.2544, 0, 0.7454], ["Na", "8j", 0.2467, 0.336, 0.7485], ["H", "2a", 0, 0, 0], ["H", "4g", 0, 0.3338, 0], ["H", "4h", 0, 0.1668, 0.5], ["F", "2d", 0, 0.5, 0.5]], "relaxed_in": "r²SCAN", "starting_structure": "a calculated one from the Alexandria database"}, "values": {"refractive_index_at_long_wavelengths": 1.6, "electronic_permittivity": 2.54, "refractive_index_at_589_nm": 1.63, "birefringence_at_long_wavelengths": 0.001, "birefringence_at_589_nm": 0.001, "abbe_number": 22, "onset_of_direct_absorption_at_1_per_μm_eV": 5.61, "onset_above_band_gap_eV": 0.38, "onset_of_direct_absorption_at_10_per_μm_eV": 5.75, "direct_absorption_at_589_nm_per_μm": 0, "efficiency_of_an_ideal_solar_cell_0.5_μm_thick_by_direct_absorption_percent": 0.0}, "ground_state": {"method": "r²SCAN", "program": "dft", "energy_above_hull_meV_per_atom": 4, "magnetic_order": "none"}, "notes_on_the_results": {"notes": ["Every transition is moved up by 0.49 eV, which makes the least direct gap 5.50 eV, as in HSE06. The band gap in HSE06 is 5.23 eV, and without phonons nothing is absorbed between the two.", "The transition across r²SCAN's least direct gap, at a point near k = (0, 0.85, 0), is weak: its Kane energy 2|p|²/m is 0.43 eV, as a mean over polarisations. The first transition at that point whose mean Kane energy is 1 eV or more lies 0.56 eV higher.", "Some polarisation reaches 1 per μm at 5.52 eV, and at 5.64 eV all of them do, a spread of 0.12 eV. The first polarisation lies at 28° from c and the last along b, 90° apart.", "Up to 13 eV, the mean ε₂, smoothed by 0.1 eV, has a peak of 7.4 at 6.7 eV."]}, "run_times": {"this_property": ["HSE06 single point with band energies (12 atoms, 36 k-points, bands at 9 k-points): 8 s on 16 vCPUs (AMD EPYC).", "r²SCAN single point with independent-particle optics (12 atoms, 96 k-points, 48-point k-mesh for the optics, 69 bands, k·p interpolation between the k-points): 31 s on 4 vCPUs (AMD EPYC).", "r²SCAN single point with independent-particle optics (12 atoms, 96 k-points, 1 k-point for the optics, 23 empty bands): 8 s on 4 vCPUs (AMD EPYC).", "Together these used 4.7 vCPU-minutes."]}}